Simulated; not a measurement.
{"formula": "RhTaO4", "space_group": "I4_1md", "property": "spin–orbit splittings at the band edges", "method": {"name": "r²SCAN with spin–orbit coupling", "program": "dft", "known_error": "In our tests on 11 semiconductors with no atom heavier than tellurium, r²SCAN's split-off energies were typically 5% under the measured ones (in Carrier and Wei, arXiv:cond-mat/0403409), while its gaps are usually too narrow, and its spin splittings have had only one test against measurement (Sakano et al., arXiv:1205.3005)."}, "notes": ["The bands, and so the gap, were made self-consistent with spin–orbit coupling, with no atom moved.", "Coordinates of k are in the reciprocal axes of the conventional cell.", "The remaining notes are on the crystal's structure and ground state.", "In our tests on compounds of Rh, Ir, Pd, Pt or Au with oxygen or a halogen, the gap in r²SCAN was typically 30 to 50% narrower than HSE06's, which may itself be too wide."], "caution": "The crystal's structure or ground state is in some doubt; see the notes after the results.", "structure": {"cell": {"a": 6.681, "c": 6.031}, "sites": [["Rh", "4a", 0, 0, 0], ["Ta", "4a", 0, 0, 0.4871], ["O", "8b", 0, 0.1972, 0.7416], ["O", "8b", 0, 0.2016, 0.2599]], "relaxed_in": "r²SCAN", "starting_structure": "a calculated one from the Materials Project"}, "values": {"r²SCAN_gap_without_the_coupling_eV": 1.34, "r²SCAN_gap_with_the_coupling_eV": 1.31, "valence_top_at": "near k = (0, 0, 0.67)", "conduction_bottom_at": "near k = (0.06, 0.06, 0.79)", "valence_spin_splitting_meV": 0, "conduction_spin_splitting_meV": 40}, "ground_state": {"method": "r²SCAN", "program": "dft", "energy_above_hull_meV_per_atom": 12, "magnetic_order": "none"}, "notes_on_the_results": {"notes": ["Without the coupling, neither edge is a threefold level that lies clear of the other bands, so no split-off energy is given.", "Spins at the valence edge: the band's two branches lie within 1 meV of each other. The edge is a valley away from the k-points at which time reversal makes them meet, so it has no linear coefficient. Of such points the band comes nearest to the edge at the zone-boundary point k = (0.5, 0.5, 0), 254 meV lower, near which its branches part by 2αk, with α of 0.35 eV Å along [1 1 0] and next to nothing across it.", "Spins at the conduction edge: the band's two branches lie 40 meV apart. The edge is a valley away from the k-points at which time reversal makes them meet, so it has no linear coefficient.", "The remaining notes are on the crystal's structure and ground state.", "The crystal lies 12 meV per atom above another structure of this formula, one from our own calculations in space group P-42_1m."]}, "run_times": {"this_property": ["r²SCAN+SOC single point with band energies (12 atoms, 4×4×4 k-mesh, with a search for the band edges over many further k-points): 19 s on 16 vCPUs (AMD EPYC)."]}}